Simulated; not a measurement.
{"formula": "Sr2NiAu", "space_group": "Amm2", "property": "relaxed structure and formation energy", "method": {"name": "r²SCAN", "program": "dft", "known_error": "On alloys and other crystals with few anions or none in our tests, it missed measured formation enthalpies by 0.05 eV per atom and volumes by 1.5% on average. Its competing phases and elements may have used any of our builds. Put on one zero, their energies agreed within 0.13 meV per atom in nine of ten, but about one magnetic run in fifty ended in another state."}, "notes": ["A learned potential took the relaxation's first steps, and DFT finished it. No distortion of lower symmetry was looked for, except any that an order of spins or orbitals brings, so the crystal may be unstable against one.", "The values with spin–orbit coupling rest on a further run, with no atom moved. All the others leave it out.", "The hull is built from a list of measured and predicted phases of these elements, in the same method. Most of those were relaxed by a learned potential and then loosely by DFT, which in a few left the potential's cell as it was.", "In our tests the cohesive energies of 22 transition metals missed by 0.4 eV per atom on average, and a compound carries its elements' errors in proportion.", "The states at the Fermi level are averaged over about 0.1 eV.", "A label such as Sr1 counts that element's sites, in the structure's order.", "The formation energy is relative to fcc Sr (ferromagnetic in r²SCAN, unlike the real metal; the moments lower that metal by about 8 meV per Sr atom), ferromagnetic fcc Ni and fcc Au.", "Our list of phases has no other structure of this formula, so none was compared."], "structure": {"cell": {"a": 4.431, "b": 4.41, "c": 11.332}, "sites": [["Sr", "2a", 0, 0, 0], ["Sr", "2b", 0.5, 0, 0.2824], ["Ni", "2a", 0, 0, 0.6959], ["Au", "2b", 0.5, 0, 0.5793]], "relaxed_in": "r²SCAN", "before_relaxation": {"source": "a calculated one from the Alexandria database", "space_group": "Amm2", "cell": {"a": 4.523, "b": 4.374, "c": 11.41}, "sites": [["Sr", "2a", 0, 0, 0], ["Sr", "2b", 0.5, 0, 0.2821], ["Ni", "2a", 0, 0, 0.6987], ["Au", "2b", 0.5, 0, 0.5773]]}}, "values": {"formation_energy_eV_per_atom": -0.362, "energy_above_hull_meV_per_atom": 86, "cohesive_energy_eV_per_atom": 3.28, "band_gap_eV": 0.0, "states_at_fermi_level_per_eV_per_atom": 0.47, "unenhanced_sommerfeld_coefficient_mJ_per_K2_per_mol_of_atoms": 1.1, "density_g_per_cm3": 6.46, "volume_Å3_per_atom": 27.68, "magnetic_order": "none", "formation_energy_with_spin_orbit_eV_per_atom": -0.371, "band_gap_with_spin_orbit_eV": 0.0, "states_at_fermi_level_with_spin_orbit_per_eV_per_atom": 0.47, "dimensions_of_bonding": 3, "is_polar": true, "nearest_neighbours_Å": {"Ni–Au": 2.58, "Sr–Ni": 3.13, "Sr–Au": 3.19}, "neighbours": {"Sr1": "3 Ni (2 at 3.13 and 1 at 3.45 Å), 4 Au at 3.25 Å and 6 Sr (2 at 3.89 and 4 at 3.98 Å)", "Sr2": "3 Au (2 at 3.19 and 1 at 3.36 Å), 4 Ni at 3.28 Å and 6 Sr (2 at 3.89 and 4 at 3.98 Å)", "Ni": "2 Au at 2.58 Å (118° apart) and 7 Sr (2 at 3.13, 4 at 3.28 and 1 at 3.45 Å)", "Au": "2 Ni at 2.58 Å (118° apart) and 7 Sr (2 at 3.19, 4 at 3.25 and 1 at 3.36 Å)"}, "lowest_mixture_of_other_formulas": [{"formula": "Sr3Au2", "space_group": "R-3", "share_of_atoms": 0.625, "formation_energy_eV_per_atom": -0.693, "structure_is_from": "the Materials Project"}, {"formula": "Sr2Ni3", "space_group": "P-3m1", "share_of_atoms": 0.312, "formation_energy_eV_per_atom": -0.048, "structure_is_from": "OQMD"}, {"formula": "Ni", "share_of_atoms": 0.062}], "energy_above_that_mixture_meV_per_atom": 86}, "notes_on_the_results": {"notes": ["No lower state came from starting with parallel or opposed spins."]}, "run_times": {"relaxation_and_ground_state": ["The learned potential PET-OMat, first guess at the structure, which DFT may not use (4 atoms): 8 s on 4 vCPUs (AMD EPYC).", "r²SCAN single point, 9 runs: from 13 s (4 atoms, 288 k-points, light settings) to 40 s (8 atoms, 144 k-points, spin-polarised, light settings) on 4 vCPUs (Intel Xeon), summing to 3.6 min.", "r²SCAN relaxation (4 atoms, 420 k-points, 5 steps): 44 s on 4 vCPUs (Intel Xeon).", "r²SCAN relaxation (4 atoms, 1,944 k-points, 5 steps): 25 s on 16 vCPUs (AMD EPYC).", "r²SCAN single point with band energies (4 atoms, 420 k-points, bands at 351 k-points): 29 s on 4 vCPUs (Intel Xeon).", "r²SCAN single point with density of states (4 atoms, 1,500 k-points): 51 s on 4 vCPUs (Intel Xeon).", "r²SCAN+SOC single point with density of states (4 atoms, 1,500 k-points): 38 s on 16 vCPUs (AMD EPYC).", "Together these used 40 vCPU-minutes."]}}